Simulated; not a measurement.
{"formula": "OsAs2", "space_group": "Pnnm", "property": "an insulator's quasiparticle gap, as photoemission measures it", "method": {"name": "G₀W₀, starting from the crystal as relaxed in r²SCAN", "program": "dft", "settings": {"start": "PBE"}, "as_run": ["G₀W₀ from PBE, by the DFT code, on the structure that r²SCAN relaxed in the DFT code, with the screening's full dependence on frequency and without spin–orbit coupling or phonons."], "by_quantity": ["band gap, least direct gap: G₀W₀ from PBE"], "in_general": "One step of many-body perturbation theory corrects a starting functional's band edges for screened exchange and correlation. Excitons, phonons and spin–orbit coupling, which usually lower absorption edges, are left out. Started from r²SCAN it averaged 0.1 eV above 24 simple solids' measured gaps, and started from HSE06 0.3, scattering by 0.2. From r²SCAN, shallow filled d levels left gaps too narrow, by 1.4 eV in CuCl and 0.5 in ZnO, probably partly because our basis is incomplete. The DFT code calculates the quasiparticle levels. Our own scripts extrapolate them in plane waves and k-points, interpolate the corrections onto the crystal's denser bands, and for heavy atoms may estimate spin–orbit coupling from its effect in r²SCAN.", "caveats": ["One step of GW depends on its start. From PBE it usually leaves gaps too narrow, most with shallow filled d levels, or where it more than doubles PBE's gap."]}, "notes": ["G₀W₀ from PBE, by the DFT code, on the structure that r²SCAN relaxed in the DFT code, with the screening's full dependence on frequency and without spin–orbit coupling or phonons."], "caution": "Some of these results are doubtful; see the notes after them.", "structure": {"cell": {"a": 5.42, "b": 6.208, "c": 3.041}, "sites": [["Os", "2a", 0, 0, 0], ["As", "4g", 0.171, 0.3664, 0]], "relaxed_in": "r²SCAN", "starting_structure": "a measured one from the Crystallography Open Database"}, "values": {"band_gap_by_G₀W₀_from_PBE_in_eV": 0.91, "least_direct_gap_by_G₀W₀_from_PBE_in_eV": 1.18, "excess_of_the_least_direct_gap_over_the_band_gap_by_G₀W₀_from_PBE_in_eV": 0.27}, "notes_on_the_results": {"notes": ["Band gap by G₀W₀: 0.91 eV, indirect, from a point near k = (0, 0.37, 0.19) to a point near k = (0, 0, 0.21). The least direct gap is 1.18 eV, at a point near k = (0.01, 0.25, 0.22). Here k is in the reciprocal axes of the conventional cell.", "In PBE, G₀W₀'s two edge states lie 0.65 eV apart. With bare exact exchange in place of PBE's exchange and correlation they would lie 5.4 eV apart, so screening takes back 4.5 eV. The quasiparticles' weights Z are 0.76 at the top and 0.76 at the bottom.", "Convergence: 128 k-points, with the screening and the empty bands cut off at 100 eV, give an unconverged 0.92 eV. Extrapolating the mesh, from 64 and 128 points, changes that by 0.00 eV. Extrapolating the basis, by runs with harder PAW files and cutoffs of up to 400 eV on a coarser mesh, and by a remainder that is fitted to higher cutoffs in small cells, changes it by −0.02 eV. An edge lies between the mesh's points, where the correction is interpolated. The numerical error is about ±0.08 eV, mostly from carrying the basis's effect from the coarser mesh to the edge states.", "Spin–orbit coupling narrows r²SCAN's gap by 0.03 eV."], "on_the_method": {"caveats": ["An edge lies between the mesh's points, where the correction is interpolated. The numerical error is about ±0.08 eV, mostly from carrying the basis's effect from the coarser mesh to the edge states."], "uncertainty_of_the_calculation": {"band gap": "0.08 eV"}}}, "run_times": {"this_calculation": ["G₀W₀@PBE quasiparticle energies with their ground state, 4 runs (6 atoms): from 6 s (6 k-points, 278 bands, 100 eV screening cutoff) to 2.8 min (64 k-points, 278 bands, 100 eV screening cutoff) on 4 vCPUs (AMD EPYC), summing to 4.9 min.", "G₀W₀@PBE quasiparticle energies with their ground state, 2 runs (6 atoms): 4.2 min (6 k-points, 1,905 bands, 400 eV screening cutoff) and 6.8 min (128 k-points, 278 bands, 100 eV screening cutoff) on 16 vCPUs (AMD EPYC).", "r²SCAN single point with band energies, 2 runs (6 atoms, 224 k-points): 4 s (bands at 5 k-points) and 5 s (bands at 33 k-points) on 4 vCPUs (AMD EPYC).", "r²SCAN+SOC single point with band energies (6 atoms, 144 k-points, with a search for the band edges over many further k-points): 5 s on 16 vCPUs (AMD EPYC).", "Together these used 3.3 vCPU-hours."]}}